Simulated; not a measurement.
{"formula": "NiPd14Zn", "space_group": "Amm2", "property": "orbital make-up of the electronic states", "method": {"name": "r²SCAN, with Löwdin's projections of the states", "program": "our DFT code", "known_error": "In our tests on 61 crystals, our DFT code and VASP agreed within 0.05 eV on a centre and 1 point on a share nine times in ten, but another choice of orbitals often changes a share by 10 to 60% of itself, and typically moves a centre by 0.1 eV, or by 0.3 for an early metal's d and 0.7 for a metal's p."}, "notes": ["Our DFT code projects the states on free atoms' orbitals, made orthogonal by Löwdin's method, and our own script averages over energy, so counts and shares are approximate.", "A shell's centre is the mean energy of the middle 80% of its filled states, over all its element's atoms, and its marks are the means around their 10% and 90% points. Its count includes its share of the bonds, so a formally empty shell has one too.", "In our tests against measurement (in arXiv:1505.05245 and arXiv:2007.11150), r²SCAN put the d states of Zn and Cd 1.6 to 3.2 eV too high.", "Energies are from the Fermi level, and states are counted down to −12 eV, or −17 for Zn 3d. A shell may have gaps between its marks, so its centre is a mean and needn't be a level. Weight in a distant band can pull a mark far out, and the centre too.", "Densities of states are of both spins, and are converged to about 5%, except beside narrow peaks and in dips. Those at the Fermi level are averaged over about 0.1 eV, so beside a steep edge they take in its tail.", "The rest of the states lies in shells that aren't named, such as most elements' outer s, or in no orbital, as between the atoms. Most metals' empty p shells aren't projected on, so their neighbours' counts and shares take in part of that weight.", "The remaining notes are on the crystal's structure and ground state.", "r²SCAN can give a metal moments that are too large, or that the real one lacks, and can choose the wrong order."], "structure": {"cell": {"a": 8.978, "b": 5.525, "c": 9.463}, "sites": [["Ni", "2a", 0, 0, 0], ["Pd", "2b", 0.5, 0, 0.1498], ["Pd", "2b", 0.5, 0, 0.65], ["Pd", "4c", 0.2484, 0, 0.8198], ["Pd", "4c", 0.2486, 0, 0.3197], ["Pd", "4d", 0, 0.2492, 0.7464], ["Pd", "4e", 0.5, 0.2501, 0.9012], ["Pd", "8f", 0.2386, 0.2495, 0.0668], ["Zn", "2a", 0, 0, 0.4911]], "relaxed_in": "r²SCAN", "starting_structure": "a calculated one from the Alexandria database"}, "values": {"filled_shells": {"Ni 3d": {"electrons_per_atom": 8.6, "centre_eV": -2.32, "lower_mark_eV": -4.1, "upper_mark_eV": -0.8}, "Pd 4d": {"electrons_per_atom": 9.3, "centre_eV": -2.6, "lower_mark_eV": -4.7, "upper_mark_eV": -0.6}, "Zn 3d": {"electrons_per_atom": 10.0, "centre_eV": -6.99, "lower_mark_eV": -7.1, "upper_mark_eV": -6.4}}, "states_at_the_fermi_level_per_eV_per_atom": 1.02, "mean_states_per_eV_per_atom_in_ranges_from_the_fermi_level": {"−1.5 to 0 eV": 1.68, "−0.3 to 0 eV": 1.35, "0 to 0.3 eV": 0.89, "0 to 1.5 eV": 0.45}, "shares_at_the_fermi_level_percent": {"Pd 4d": 88, "Ni 3d": 4, "the rest": 8}, "states_at_the_fermi_level_per_eV_per_atom_of_its_element": {"Ni 3d": 0.69, "Pd 4d": 1.03, "Zn 3d": 0.007}}, "ground_state": {"method": "r²SCAN", "program": "our DFT code", "energy_above_hull_meV_per_atom": 30, "magnetic_order": "ferromagnetic"}, "notes_on_the_results": {"notes": ["Within 1.5 eV of the Fermi level the density of states, per eV and atom and averaged over about 0.1 eV, is highest (1.85) at −0.60 eV. Within 1.5 eV of the Fermi level it is lowest (0.25) at the upper end of that range."]}, "run_times": {"this_property": ["Our DFT code, r²SCAN single point with density of states (16 atoms, 256 k-points, 1,568-point k-mesh for the density of states, spin-polarised): 5.1 min on 16 vCPUs (AMD EPYC)."]}}